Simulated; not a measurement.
{"formula": "AgMn2GeTe4", "space_group": "I-42m", "property": "relaxed structure and formation energy", "method": {"name": "r²SCAN+rVV10", "program": "dft"}, "notes": ["A learned potential took the relaxation's first steps, and DFT finished it. No distortion of lower symmetry was looked for, except any that an order of spins or orbitals brings, so the crystal may be unstable against one.", "The values with spin–orbit coupling rest on a further run, with no atom moved and the spins started along c. All the others leave it out.", "The hull is built from a list of measured and predicted phases of these elements, in the same method. Most of those were relaxed by a learned potential and then loosely by DFT, which in a few left the potential's cell as it was.", "In our tests the cohesive energies of 22 transition metals missed by 0.4 eV per atom on average, and a compound carries its elements' errors in proportion.", "Our list of phases has no other structure of this formula, so none was compared.", "r²SCAN+rVV10 can give a metal moments that are too large, or that the real one lacks, and can choose the wrong order."], "caution": "Some of these results are doubtful; see the notes after them.", "values": {"formation_energy_eV_per_atom": -0.25, "energy_above_hull_meV_per_atom": 72, "cohesive_energy_eV_per_atom": 3.27, "band_gap_eV": 0.0, "states_at_fermi_level_per_eV_per_atom": 0.04, "unenhanced_sommerfeld_coefficient_mJ_per_K2_per_mol_of_atoms": 0.1, "density_g_per_cm3": 5.32, "volume_Å3_per_atom": 31.24, "magnetic_order": "ferromagnetic", "kind_of_order_is_decided_in_this_method": true, "net_moment_μB_per_formula_unit": 9.02, "formation_energy_with_spin_orbit_eV_per_atom": -0.243, "band_gap_with_spin_orbit_eV": 0.0, "states_at_fermi_level_with_spin_orbit_per_eV_per_atom": 0.05, "dimensions_of_bonding": 3, "is_polar": false, "nearest_neighbours_Å": {"Mn–Te": 2.7, "Ge–Te": 2.73, "Ag–Te": 2.78}, "neighbours": {"Ag": "4 Te at 2.78 Å [AgTe₄ tetrahedron]", "Mn": "4 Te at 2.70 Å [MnTe₄ tetrahedron]", "Ge": "4 Te at 2.73 Å [GeTe₄ tetrahedron]", "Te": "2 Mn at 2.70 Å, 1 Ge at 2.73 Å and 1 Ag at 2.78 Å"}, "lowest_mixture_of_other_formulas": [{"formula": "MnTe", "space_group": "P4/nmm", "share_of_atoms": 0.375, "formation_energy_eV_per_atom": -0.568, "structure_is_from": "our own calculations"}, {"formula": "GeTe", "space_group": "R-3m", "share_of_atoms": 0.25, "formation_energy_eV_per_atom": -0.069, "structure_is_from": "Alexandria"}, {"formula": "Ag2Te", "space_group": "P2_1/c", "share_of_atoms": 0.188, "formation_energy_eV_per_atom": -0.081, "structure_is_from": "the Materials Project"}, {"formula": "MnTe2", "space_group": "P-3m1", "share_of_atoms": 0.188, "formation_energy_eV_per_atom": -0.41, "structure_is_by_analogy": true}], "energy_above_that_mixture_meV_per_atom": 72}, "structure": {"cell": {"a": 6.35, "c": 12.397}, "sites": [["Ag", "2a", 0, 0, 0], ["Mn", "4d", 0, 0.5, 0.25], ["Ge", "2b", 0, 0, 0.5], ["Te", "8i", 0.2462, 0.2462, 0.3715]], "relaxed_in": "r²SCAN+rVV10", "before_relaxation": {"source": "a calculated one from the Alexandria database", "space_group": "I-42m", "cell": {"a": 6.393, "c": 12.487}, "sites": [["Ag", "2a", 0, 0, 0], ["Mn", "4d", 0, 0.5, 0.25], ["Ge", "2b", 0, 0, 0.5], ["Te", "8i", 0.2467, 0.2467, 0.369]]}}, "notes_on_the_results": {"notes": ["The states at the Fermi level are averaged over about 0.1 eV. Its bands overlap so little that this average may be what gives it most of them, so they and the Sommerfeld coefficient are only rough.", "Through its 4 Te, Ag shares corners with 8 Mn and 4 Ge. Through its 4 Te, Mn shares corners with 4 Ag, 4 Mn (Mn–Te–Mn 112°) and 4 Ge. Through its 4 Te, Ge shares corners with 4 Ag and 8 Mn.", "The formation energy is relative to fcc Ag, antiferromagnetic δ-Mn (lower in r²SCAN+rVV10 than its usual form), diamond Ge and trigonal Te.", "The MnTe in the mixture lies 12 meV per atom below its usual form, which is in space group P6_3/mmc (COD 1537607).", "The MnTe₂ in the mixture lies 5 meV per atom below a measured form, which is in space group Pa-3 (COD 1011352).", "It has no gap, as the valence and conduction bands overlap, by at least 0.10 eV.", "With spin–orbit coupling it has no gap, as the valence and conduction bands, of both spins together, overlap by at least 0.09 eV. Without it there is none, as they overlap by at least 0.10 eV. The two overlaps come from different k-points, so a change in them needn't all be the coupling's.", "Its bands, in r²SCAN+rVV10, touch or overlap only slightly, and that functional can close a real gap."], "on_the_method": {"known_error": "On compounds with a large volume per atom in our tests, it missed measured formation enthalpies by 0.06 eV per atom and volumes by 1.7% on average. Its competing phases and elements may have used any of our builds. Put on one zero, their energies agreed within 0.13 meV per atom in nine of ten, but about one magnetic run in fifty ended in another state."}}, "run_times": {"relaxation_and_ground_state": ["The learned potential PET-OMat, first guess at the structure, which DFT may not use (8 atoms): 11 s on 4 vCPUs (Intel Xeon).", "r²SCAN+rVV10 single point (8 atoms, 36 k-points, spin-polarised): 19 s on 4 vCPUs (AMD EPYC).", "r²SCAN+rVV10 single point, 6 runs (spin-polarised): from 10 s (8 atoms, 200 k-points, light settings) to 28 s (16 atoms, 108 k-points, light settings) on 16 vCPUs (AMD EPYC), summing to 2.1 min.", "r²SCAN+rVV10 relaxation (8 atoms, 147 k-points, spin-polarised, 4 steps): 17 s on 16 vCPUs (AMD EPYC).", "r²SCAN+rVV10 single point, 2 runs (8 atoms, spin-polarised, light settings): 23 s (200 k-points) and 23 s (6×6×6 k-mesh) on 4 vCPUs (AMD EPYC).", "r²SCAN+rVV10 single point, 3 runs (spin-polarised): from 19 s (8 atoms, 392 k-points) to 39 s (32 atoms, 50 k-points, light settings) on 16 vCPUs (AMD EPYC), summing to 80 s.", "r²SCAN+rVV10 relaxation (8 atoms, 147 k-points, spin-polarised, 4 steps): 18 s on 16 vCPUs (AMD EPYC).", "r²SCAN+rVV10 single point with band energies, 6 runs (8 atoms, 392 k-points, spin-polarised): from 16 s (bands at 14 k-points) to 69 s (bands at 302 k-points) on 16 vCPUs (AMD EPYC), summing to 2.9 min.", "r²SCAN+rVV10 single point with density of states (8 atoms, 75 k-points, 600-point k-mesh for the density of states, spin-polarised): 15 s on 16 vCPUs (AMD EPYC).", "r²SCAN+rVV10+SOC single point with density of states (8 atoms, 75 k-points, 600-point k-mesh for the density of states): 2.3 min on 16 vCPUs (AMD EPYC).", "r²SCAN+rVV10+SOC single point with band energies (8 atoms, 75 k-points, bands at 17 k-points): 15 s on 16 vCPUs (AMD EPYC).", "Together these used 2.7 vCPU-hours."]}}